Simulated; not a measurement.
{"material": "amorphous Si₉₀Ca₁₀ oxide", "family": "silicate glasses and oxynitrides", "design": {"base": "Si", "second": "Ca", "second_percent": 10, "third": null, "third_percent": 0, "fourth": null, "fourth_percent": 0, "nitrogen": 0}, "nominal_atomic_percent": {"Ca": 3.45, "O": 65.52, "Si": 31.03}, "method": "The learned potential PET-MAD-S 1.6 cooled 6 melts of about 100 atoms (starting temperature 4100 to 4400 K) at 91 to 97 K/ps, with its pressure corrected to DFT's, to 45% of their starting temperature, and then to 300 K in a few ps. r²SCAN+rVV10 then relaxed each glass's atoms and volume at 0 K. Springs kept the hot anions from pairing. So fast a quench leaves more disorder than a real glass has, and the composition may really crystallise or unmix. VASP then calculated the cells in r²SCAN+rVV10 at one k-point, without spin. A cell counts as relaxed if no force is over 0.15 eV/Å. A learned potential proposes how the ions follow a strain or a field, and directions in which it slides are pinned. That can leave one cell's modulus a fifth too high. The moduli are Voigt's averages, an upper bound. Neighbours are counted within 1.32 times the cation's usual distance to its three nearest anions, and their means are over the cations. The mean bond length averages each kind of bond's median. The formation energy is from the elements' crystals and molecules, whose runs had their own cutoff and k-meshes, with no correction. The electrons' responses are plain r²SCAN's. The spectrum is of independent electrons on a finer mesh, with the empty bands raised by HSE06's shift. Tauc's line is fitted where α is 30,000 to 200,000 per cm, and no gap is given where it ends well below the cells' lowest transitions. The index is at 633 nm, from ε∞ in a finite field, with that spectrum's dispersion.", "check_against_measurements": {"summary": "Against measurements on dense films and bulk glasses of oxides and oxynitrides, this method's mean error, and its root-mean-square error in a change, were: density 1% low and 5% (45 cases); Young's modulus 18% low and 21% (29 cases); index 1% high and 3% (34 cases); dielectric constant κ 3% low and 37% (76 cases); Tauc gap 13% low and 23% (31 cases, and 1 with no value). Over amorphous materials of all sorts, they were 1% high and 2% for 50 bond lengths, and 1% high and 13% for 53 coordination numbers. No formation energy or thermal conductivity was compared.", "properties": {"density": {"bar": "met", "least_change_taken_as_resolved": "12%"}, "Young's modulus": {"bar": "missed, with an error in a change of 21% (23% among films), against a bar of 11% and 64% for predicting no change", "least_change_taken_as_resolved": "26%"}, "refractive index": {"bar": "missed, with an error in a change of 4.1% among films, against a bar of 3.5% and 19% for predicting no change", "least_change_taken_as_resolved": "7%"}, "dielectric constant κ": {"bar": "missed, with an error in a change of 37% (45% among films), against a bar of 15% and 90% for predicting no change", "least_change_taken_as_resolved": "45%"}, "Tauc gap": {"bar": "missed, with an error in a change of 23%, against a bar of 9% and 39% for predicting no change", "least_change_taken_as_resolved": "26%"}, "mean bond length": {"bar": "missed, with an error in a change of 2.7% among films, against a bar of 2% and 22% for predicting no change", "least_change_taken_as_resolved": "4%"}, "mean coordination number": {"bar": "missed, with an error in a change of 13% (15% among films), against a bar of 10% and 69% for predicting no change", "least_change_taken_as_resolved": "17%"}}}, "density_g_per_cm3": {"mean": 2.323, "standard_error": 0.052, "cells": 6}, "youngs_modulus_gpa": {"mean": 67.416, "standard_error": 4.402, "cells": 6}, "refractive_index": {"mean": 1.497, "standard_error": 0.017, "cells": 4}, "static_dielectric_constant": {"mean": 4.66, "standard_error": 0.28, "cells": 4}, "tauc_gap_ev": {"mean": 7.205, "standard_error": 0.042, "cells": 4}, "mean_coordination": {"mean": 4.159, "standard_error": 0.016, "cells": 6}, "mean_bond_length_angstrom": {"mean": 1.725, "standard_error": 0.005, "cells": 6}, "formation_energy_ev_per_atom": {"mean": -3.008, "standard_error": 0.002, "cells": 6}, "reuss_lower_bound_on_youngs_modulus_gpa": 55.893, "neighbours": {"Ca": {"O": {"number": 5.476, "median_distance_angstrom": 2.399}}, "O": {"Ca": {"number": 0.293, "median_distance_angstrom": 2.399}, "Si": {"number": 1.898, "median_distance_angstrom": 1.621}}, "Si": {"O": {"number": 4.011, "median_distance_angstrom": 1.621}}}, "spectrum": {"note": "Near and below the gap it includes the defect states that so fast a quench leaves.", "photon_energy_ev": [6.2, 6.7, 7.2, 7.7, 8.2, 8.7, 9.2, 9.7, 10.2], "epsilon_2": [0.006, 0.025, 0.051, 0.085, 0.176, 0.376, 0.588, 0.886, 1.19]}, "notes_on_the_results": {"remarks": ["HSE06's highest filled and lowest empty levels at Γ, which may be a defect's, lie 5.88, 5.58, 5.50, 5.97 eV apart in the cells. It puts the six levels on each side of the gap 1.16 eV further apart, on average, than r²SCAN does.", "Tauc's line is fitted to the cells' mean r²SCAN spectrum of independent electrons, raised by that much, where α is 30,000 to 200,000 cm⁻¹. α first reaches 10,000 cm⁻¹ at 7.15 eV and 100,000 cm⁻¹ at 8.85 eV.", "The cells' own indices are 1.525, 1.526, 1.457, 1.479, and those cells' mean density is 2.336 g/cm³."]}, "run_times": ["melt and quench on the learned potential PET-MAD-S 1.6 (with VASP's single points, to correct its pressure), 6 runs (99 to 101 atoms): 4,121 to 7,444 s each on 4 vCPUs (AMD EPYC).", "r²SCAN+rVV10 relaxation in VASP, 6 runs (99 to 101 atoms): 360 to 2,200 s each on 16 vCPUs (AMD EPYC, Intel Xeon).", "r²SCAN response to a field in VASP, 4 runs (99 to 101 atoms): 1,130 to 4,479 s each on 16 vCPUs (AMD EPYC).", "r²SCAN response to a field in VASP (again, by damped steps, as the Born charges had missed their sum rule) (99 atoms): 1,224 s on 16 vCPUs (Intel Xeon).", "r²SCAN+rVV10 force constants in VASP, 4 runs (99 to 101 atoms): 566 to 711 s each on 16 vCPUs (AMD EPYC, Intel Xeon).", "r²SCAN+rVV10 elastic constants in VASP, 6 runs (99 to 101 atoms): 735 to 1,186 s each on 16 vCPUs (AMD EPYC, Intel Xeon).", "HSE06 levels in VASP, 4 runs (99 to 101 atoms): 142 to 227 s each on 16 vCPUs (AMD EPYC, Intel Xeon).", "r²SCAN optical spectrum in VASP, 4 runs (99 to 101 atoms): 424 to 1,282 s each on 16 vCPUs (AMD EPYC, Intel Xeon)."]}